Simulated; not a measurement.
{"step": "Ir(Cp)* → Ir* + (Cp)*", "covered_by": "N*, 4 in the cell, or 3.9 a nm²", "abbreviations": {"Cp": "cyclopentadienyl, C5H5"}, "face": "Ir(111)", "about": "Part of a network of reactions for the thermal atomic layer deposition of Ir on itself. The slab was cut from the crystal at rev-vdW-DF2's lattice (a = 3.859 Å), and is 11.1 Å thick, with its lowest 67% of atoms held. In rev-vdW-DF2's tests of this slab with Cl, CO and an adatom, a finer k-mesh than the energies' moved an energy of adsorption by up to 0.02 eV (1.0%), a wider cell (where the site was the same) by 0.05 eV (2.3%), and more held layers by 0.06 eV (2.9%), where the percentages are of those energies' mean size.", "method": "Plane-wave PAW DFT in our DFT code. rev-vdW-DF2 made the structures and vibrations, from starts that learned potentials proposed, and r²SCAN+rVV10, optB88-vdW and RPBE are single points on those structures. optB88-vdW is close kin to rev-vdW-DF2, so their agreement shows little. RPBE has no dispersion, so it binds large fragments too weakly, to the slab and to each other. A star marks what is adsorbed. Energies are electronic, with no zero-point energy unless they say so. PET-MAD ran with D3 dispersion. The slab is Ir96, with its lowest 64 atoms held, in a cell of 1.03 nm² by 30 Å, with a dipole correction. Its k-mesh is 2×2 shifted for structures and 3×3 shifted for energies, which are extrapolated from a Gaussian smearing of 0.2 eV. Each energy had a search for lower electronic states. rev-vdW-DF2's also tested for a magnet, and the other methods have spin only where it found one. In a bond or a structure the slab's atoms are marked (s) and the layer's (l), and z is from the slab's highest atom under the layer alone. Atoms count as bonded within 1.22 times the sum of their covalent radii plus 0.1 Å, and hollows of different stacking aren't told apart. Wavenumbers are with the slab held still, so by the reduced mass the stretch of a bond to one of its atoms is too low, by up to about half where that atom is much the lighter. The layer is held still too, so the stretch of a heavy atom's bond to one of its light atoms can be several times too low. The layer's copies are spectators, and whatever the equation names is added to them. Every structure has that same count, which stay whole on the slab but are arranged anew, and its energy is taken against the layer alone, as its own search arranged it, which needn't be the lowest way. What is added can squeeze the spectators into the rest of a small cell, which can cost more than on a wide face at this coverage. Only a metal atom that is added, bare or in a complex, may bond to spectators, and not if one of its ligands is their like. Any other bond to one counts as another species, and so as another step. Whether such a layer would form, or last at a process's temperature, isn't tested here. Each reactant and product is at its lowest found, in a cell of its own with the whole layer.", "the_layer_alone_in_rev-vdW-DF2": {"copies_by_their_bonds": {"N to 3 Ir": 4}}, "search": "The learned potential PET-MAD began 32 scans, tried tops in 96 further arrangements of the spectators, and refined the lowest. DFT tried 2 of its lowest paths, and a lower one may exist. Moves between sites, of the spectators too, are taken to be faster than the step.", "known_errors": ["Against 15 barriers of small molecules on Ru, Rh, Ir and NiAl, derived from measurements (three are those of functionals that match molecular beams, one of them RPBE), the mean absolute error was 0.41 eV (46% of the mean size) in rev-vdW-DF2, 0.50 (55%) in r²SCAN+rVV10, 0.35 (39%) in optB88-vdW and 0.16 (18%) in RPBE. On average rev-vdW-DF2 put the 7 from the gas 0.56 eV (77%) too low, the 5 splittings on the surface 0.29 eV (31%) too low and the 3 recombinations 0.28 eV (22%) too high. In rev-vdW-DF2, 29 differences between them of over 0.2 eV (0.87 on average) were 58% off, and 86% had the right sign. So rev-vdW-DF2 missed our pass mark (0.2 eV and 25%, with differences under 50% off and 85% right in sign). RPBE met it. Trends between faces are barely tested. No measured case had a halogen, a precursor or a large ligand, or was on Mo or a silicide.", "In all 26 whole reactions that were checked against tabulated enthalpies (of metal halides, carbonyls and RuO₄), all four methods put the way from the gaseous precursor to the film too far uphill, by a mean 1.6 to 1.9 eV a molecule (47% to 57% of the mean size). Their spread doesn't show this error, and how it's shared among the steps is unknown.", "That check is of clean faces. Among spectators only two values were checked, water's binding among O on Ru and CO's barrier to burning among O on Rh (with 0.44 of a layer, against the measured 0.5), and the mean absolute error was 0.18 eV (20% of the mean size) in rev-vdW-DF2, 0.33 (37%) in r²SCAN+rVV10, 0.18 (21%) in optB88-vdW and 0.27 (30%) in RPBE. These are too few for a pass.", "A lower arrangement may exist. A fragment that is no step's reactant has seldom had such a start.", "Of 161 random states and tops on covered faces, a search twice as long from another seed found one lower by over 0.1 eV for 29 (18%), by 1.12 eV at most, and only a higher one for 25. It found one for 1 of the 2 that had none.", "In 14 random cases with no spin in the narrower cells, VASP's r²SCAN+rVV10 gave the saddles' heights over their two ends within 0.008 eV of this program's on average (1.0% of their mean size), and 0.04 eV at worst."], "outcome": "The top is a saddle that was converged on DFT's forces, with a negative curvature along its mode. DFT relaxations from its two sides gave the structures before and after it. Those could stop at 0.05 eV/Å, so either may be a shelf and no true minimum. It's the highest point of a path of several stages, not all of which DFT followed.", "top_above_the_reactants_eV": {"covered": {"rev-vdW-DF2": 1.66, "r²SCAN+rVV10": 1.81, "optB88-vdW": 1.69, "RPBE": 2.38, "range": "0.72 eV, 38% of their mean size (0.15 eV without RPBE)"}, "clean": {"rev-vdW-DF2": 1.16, "r²SCAN+rVV10": 1.19, "optB88-vdW": 1.24, "RPBE": 1.9}}, "top_above_the_products_eV": {"covered": {"rev-vdW-DF2": 0.42, "r²SCAN+rVV10": 0.46, "optB88-vdW": 0.48, "RPBE": 0.57, "range": "0.15 eV, 31% of their mean size (0.06 eV without RPBE)"}, "clean": {"rev-vdW-DF2": 0.58, "r²SCAN+rVV10": 0.61, "optB88-vdW": 0.59, "RPBE": 0.63}}, "reaction_energy_eV": {"covered": {"rev-vdW-DF2": 1.23, "r²SCAN+rVV10": 1.35, "optB88-vdW": 1.21, "RPBE": 1.81, "range": "0.60 eV, 43% of their mean size (0.14 eV without RPBE)", "signs": "agree"}, "clean": {"rev-vdW-DF2": 0.58, "r²SCAN+rVV10": 0.58, "optB88-vdW": 0.65, "RPBE": 1.27}}, "rise_of_the_top_from_the_clean_face_eV": {"rev-vdW-DF2": 0.62, "r²SCAN+rVV10": 0.74, "optB88-vdW": 0.59, "RPBE": 0.71, "range": "0.15 eV, 23% of their mean size (0.15 eV without RPBE)", "signs": "agree"}, "rates": {"about": "By transition-state theory, at kT/h over the highest in free energy of the top and the two sides, with no tunnelling, diffusion or count of equivalent paths. Where two fragments meet, a constant is per site, and is to be multiplied by both coverages. The adsorbate's atoms vibrate harmonically on a rigid slab, with imaginary modes and those under 50 cm⁻¹ raised to that, which understates the entropy of what is loosely bound. They leave out the layer's own vibrations and the entropy of its arrangements.", "°C": [200, 300, 400], "forward": {"rev-vdW-DF2_zero_point_change_to_the_top_eV": -0.1, "rev-vdW-DF2_prefactor_over_the_top_at_300_°C_per_s": "2.3e+11", "log10_rate_constant_per_s": {"rev-vdW-DF2": [-5.2, -2.3, -0.2], "r²SCAN+rVV10": [-6.8, -3.6, -1.4], "optB88-vdW": [-5.6, -2.6, -0.5], "RPBE": [-12.8, -8.6, -5.6], "range": [7.6, 6.3, 5.4], "range_without_RPBE": [1.6, 1.3, 1.2]}}, "backward": {"rev-vdW-DF2_zero_point_change_to_the_top_eV": -0.09, "rev-vdW-DF2_prefactor_over_the_top_at_300_°C_per_s": "4.8e+12", "log10_rate_constant_per_s": {"rev-vdW-DF2": [9.1, 9.8, 10.2], "r²SCAN+rVV10": [8.7, 9.5, 10.0], "optB88-vdW": [8.5, 9.3, 9.8], "RPBE": [7.6, 8.5, 9.2], "range": [1.5, 1.3, 1.0], "range_without_RPBE": [0.6, 0.5, 0.4]}}}, "in_rev-vdW-DF2": {"apart": {"Ir(Cp)*": "Ir to 3 Ir; Ir to a spectator's N", "Ir*": "Ir to 3 Ir; Ir to a spectator's N", "(Cp)*": "C to 1 Ir (×5)"}, "along_the_path": {"before": {"eV_against_the_top_on_the_structures_mesh": -0.29, "parting_Ir1–C6_Å": 2.13, "bonded": "Ir to 3 Ir; C to 1 Ir (×4); Ir to a spectator's N"}, "top": {"eV_against_the_top_on_the_structures_mesh": 0.0, "parting_Ir1–C6_Å": 2.3, "bonded": "Ir to 3 Ir; C to 1 Ir (×5); Ir to a spectator's N"}, "after": {"eV_against_the_top_on_the_structures_mesh": -0.35, "parting_Ir1–C6_Å": 3.13, "bonded": "Ir to 3 Ir; C to 1 Ir (×5); Ir to a spectator's N"}}, "at_the_top": {"bonds_to_the_slab_Å": {"Ir1–Ir(s)": [2.53, 2.68, 2.74], "C2–Ir(s)": [2.17], "C4–Ir(s)": [2.16], "C6–Ir(s)": [2.49], "C8–Ir(s)": [2.2], "C10–Ir(s)": [2.22]}, "own_bonds_Å": {"C2–C4": 1.51, "Ir1–C6": 2.3, "C4–C6": 1.46, "Ir1–H7": 1.96, "C6–H7": 1.17, "C6–C8": 1.49, "C2–C10": 1.48, "C8–C10": 1.43}, "bader_charge_e": 0.25, "bader_charges_e": {"Ir1": 0.35, "C2": -0.08, "C4": -0.08, "C6": -0.15, "C8": -0.07, "C10": -0.08}, "work_function_eV": {"the_layer_alone": 5.93, "with_it": 4.77}, "wavenumbers_cm-1": "82i 89 140 171 180 203 280 368 404 533 596 715 751 825 844 855 883 918 931 940 965 1036 1047 1173 1225 1241 1315 1337 2255 3012 3082 3098 3108", "to_the_nearest_spectators_Å": ["Ir1–N(l) 1.84", "H11–N(l) 2.38", "H5–N(l) 2.42"], "structure_Å": "Ir1 0.00 0.00 1.97; C2 3.57 3.04 2.05; H3 4.40 3.35 2.70; C4 3.18 1.58 2.10; H5 3.86 0.84 2.52; C6 1.73 1.47 2.28; H7 1.39 0.75 3.14; C8 1.19 2.86 2.21; H9 0.20 3.10 2.60; C10 2.28 3.77 2.15; H11 2.23 4.80 2.49; Ir(s) -1.23 -1.20 -0.08; Ir(s) 0.07 1.23 -0.24; Ir(s) 1.44 -1.20 -0.02; Ir(s) 4.18 3.52 0.02; Ir(s) 2.75 1.17 0.03; Ir(s) 1.41 3.52 0.12; N(l) -1.71 0.67 1.83; N(l) 1.47 6.60 1.13; N(l) 5.45 -0.35 1.12"}}, "run_times": ["a search for a fragment's layers with the learned potential PET-MAD (116 atoms): 1,474 s on 16 vCPUs (AMD EPYC).", "anneals by molecular dynamics, and relaxations with a learned potential, and not DFT (100 atoms): 90 s on one shared H100.", "relaxations with a learned potential, and not DFT (100 atoms): 1 s on one shared H100.", "rev-vdW-DF2 relaxation of a slab in our DFT code, 5 runs (100 atoms): 60 to 504 s each on 16 vCPUs (AMD EPYC, Intel Xeon).", "rev-vdW-DF2 single point on a slab in our DFT code, with a search for lower electronic states, 4 runs (100 to 111 atoms): 46 to 660 s each on 16 vCPUs (AMD EPYC).", "a search for a fragment's poses with the learned potential PET-MAD (107 atoms): 522 s on 16 vCPUs (AMD EPYC).", "a search for a step's saddles with the learned potential PET-MAD, 2 runs (107 to 111 atoms): 2,570 to 3,007 s each on 16 vCPUs (AMD EPYC).", "a search for a fragment's poses among spectators with the learned potential PET-MAD (111 atoms): 302 s on 16 vCPUs (AMD EPYC).", "rev-vdW-DF2 search for a saddle and its ends in our DFT code, with the learned potential PET-MAD choosing the steps (111 atoms): 2,109 s on 16 vCPUs (AMD EPYC).", "r²SCAN+rVV10 single point on a slab in our DFT code, with a search for lower electronic states, 2 runs (100 to 111 atoms): 393 to 398 s each on 16 vCPUs (AMD EPYC, Intel Xeon).", "optB88-vdW single point on a slab in our DFT code, with a search for lower electronic states, 2 runs (100 to 111 atoms): 106 to 189 s each on 16 vCPUs (AMD EPYC, Intel Xeon).", "RPBE single point on a slab in our DFT code, with a search for lower electronic states, 2 runs (100 to 111 atoms): 135 to 139 s each on 16 vCPUs (Intel Xeon).", "rev-vdW-DF2 force constants of an adsorbate by finite differences in our DFT code, 2 runs (111 atoms): 1,382 to 1,406 s each on 16 vCPUs (Intel Xeon)."]}